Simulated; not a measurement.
{"formula": "BaTiO3", "space_group": "P4mm", "property": "point defect", "of": {"defect": "Ru on Ti's site"}, "method": {"name": "HSE06 supercell at one k-point, with the atoms relaxed from where r²SCAN left them after a search in PBEsol, and corrected for its size, with r²SCAN's changes of energy in a larger supercell of 130 atoms", "program": "VASP 6.6.1, with our DFT code for the band gap and the permittivities, and pydefect 0.10.1 for the correction", "known_error": "Twelve levels of V to Ni in five semiconductors, none an oxide or halide, lay 0.2 eV too near the valence band on average and up to 0.75; those tests had no larger supercell, no relaxation in the hybrid and no 4d or 5d guest. This method failed a later check on impurities of many sorts, though it would have passed without the cases in Ge. It missed 11 of 52 measured levels, and we allowed at most a fifth. With each missed one put at a band edge, it was off by 17% of the gap on average, and a guess of mid-gap by 24%. That leaves out 54 more, which it hadn't settled or hadn't been run for. Of the 33 in hosts other than Ge it missed 2, and was off by 9%, against that guess's 24%."}, "notes": ["Charges from +4 to −4 were calculated, in a supercell of 60 atoms whose images lie 9.8 Å apart. There, at one mean-value k-point, away from Γ, VASP relaxed 38 defect structures with PBEsol, and then, with r²SCAN, the best at each charge that the defect held. A relaxation stops, often at its first step in the second functional, once it is predicted to gain under 4 meV more in the first or 8 meV in the second, and that gain is counted. One that runs out of steps may have up to 50 meV left. The size correction (after Kumagai and Oba) uses a static permittivity taken as 21 to over 200 by axis. In our DFT code's perturbation theory with r²SCAN a polar vibration is imaginary, at 129i cm⁻¹, so the crystal has no static permittivity of its own, and that vibration is taken as real and very soft.", "Each charge's spin was chosen at a k-point that splits degenerate levels, and in PBEsol unless another came close there, so a higher one may be the true one. Only the nearest neighbours are listed, so longer bonds may be left out.", "In such a compound of Ti, HSE06's gap may be too wide as well as too narrow, and the levels' depths err with it.", "The remaining notes are on the crystal's structure and ground state.", "The gap in r²SCAN is typically 20 to 30% too narrow, by our tests."], "caution": "Some of these results are doubtful; see the notes after them.", "values": {"host_band_gap_eV": 3.35, "stable_charges": null, "transition_levels": [{"charges": "+3/+2", "above_valence_band_eV": null, "below_conduction_band_eV": null}, {"charges": "+2/+1", "above_valence_band_eV": null, "below_conduction_band_eV": null}, {"charges": "+1/0", "above_valence_band_eV": 1.62, "below_conduction_band_eV": 1.73}, {"charges": "0/-1", "above_valence_band_eV": 2.12, "below_conduction_band_eV": 1.23}, {"charges": "-1/-2", "above_valence_band_eV": 2.38, "below_conduction_band_eV": 0.97}], "capture_of_a_carrier": {"charge_before": 1, "captures": "electron", "zero_phonon_line_eV": 1.73, "relaxation_energy_eV": 0.91, "mean_phonon_energy_meV": 74, "huang_rhys_factor": 12.3, "classical_barrier_to_nonradiative_capture_eV": 0.19, "emission_peak_if_radiative_eV": 0.82, "emission_width_at_300_K_eV": 0.64}}, "structure": {"cell": {"a": 3.972, "c": 4.113}, "sites": [["Ba", "1a", 0, 0, 0], ["Ti", "1b", 0.5, 0.5, 0.4819], ["O", "1b", 0.5, 0.5, 0.0391], ["O", "2c", 0.5, 0, 0.5222]], "relaxed_in": "r²SCAN", "starting_structure": "a measured one from the Crystallography Open Database"}, "ground_state": {"method": "r²SCAN", "program": "our DFT code", "energy_above_hull_meV_per_atom": 0, "magnetic_order": "none"}, "notes_on_the_results": {"notes": ["By its imaginary polar vibration the perfect crystal would distort at 0 K, and these numbers are for the undistorted form.", "VASP then relaxed the perfect cell and seven of the defect's structures in HSE06, on the same lattice. The perfect cell's atoms moved by up to 0.02 Å, which gained 0.09 eV, and the defect's structures were given the same moves beforehand. The valence-band top is the perfect cell's highest level, moved by r²SCAN's step from its k-point to the true top. The gap of 3.35 eV is HSE06's by our DFT code on r²SCAN's structure, plus the 0.04 eV by which relaxing widened it at the cell's k-point.", "With r²SCAN, VASP also relaxed the states that are stable or nearly so in a larger supercell, of 130 atoms whose images lie 12.6 Å apart, and corrected them likewise. That changed their energies by +0.16 eV at +2, +0.05 eV at +1, −0.07 eV at 0, −0.01 eV at −1 and 0.00 eV at −2. HSE06 wasn't run in that cell, and its energies at those charges are given the same changes. A still larger cell might move a level by up to as much again, either way.", "Not every state passed its checks in the larger supercell: at a charge of +4, not every run there finished and came to rest; at a charge of +3, not every run there finished and came to rest. So that cell gives no settled energy at a charge of +4 or +3. Any figure for those charges is only rough, and takes its change from the nearest states that passed, as +0.16 eV at +4 and +0.16 eV at +3. That leaves the list of stable charges and the levels (+3/+2) and (+2/+1) unsettled.", "As the Fermi level rises through the gap, the defect's charge seems to go from +3 to +2, then +1, then 0, then −1, then −2. (+3/+2) isn't settled, and came out 0.28 eV above the valence-band top and 3.07 eV below the conduction-band bottom. (+2/+1) isn't settled, and came out 0.41 eV above the valence-band top and 2.94 eV below the conduction-band bottom. (+1/0) lies 1.62 eV above the valence-band top and 1.73 eV below the conduction-band bottom. (0/−1) lies 2.12 eV above the valence-band top and 1.23 eV below the conduction-band bottom. (−1/−2) lies 2.38 eV above the valence-band top and 0.97 eV below the conduction-band bottom.", "At a charge of −2, it has 6 O at 2.10 to 2.16 Å, where Ti had 6 O at 1.79 to 2.32 Å. At a charge of −1, with one unpaired electron and 82% of the atoms' spin on one Ru, it has 6 O at 2.04 to 2.15 Å, where Ti had 6 O at 1.79 to 2.32 Å. At a charge of 0, with two unpaired electrons and 77% of the atoms' spin on one Ru, it has 6 O at 1.92 to 2.15 Å, where Ti had 6 O at 1.79 to 2.32 Å. At a charge of +1, with three unpaired electrons and 71% of the atoms' spin on one Ru, it has 6 O at 1.86 to 2.12 Å, where Ti had 5 O at 1.79 to 2.00 Å. At a charge of +2, with two unpaired electrons and 67% of the atoms' spin on one Ru, it has 6 O at 1.87 to 2.14 Å, where Ti had 6 O at 1.79 to 2.32 Å.", "The defect's own relaxation in HSE06 gained 0.15 eV at +4, 0.10 eV at +3, 0.07 eV at +2, 0.04 eV at +1, 0.12 eV at 0, 0.04 eV at −1 and 0.09 eV at −2.", "At a charge of +1 the defect can capture an electron from the conduction-band bottom, which frees 1.73 eV. The atoms then move, by 1.5 amu^½ Å in mass-weighted distance, and give 0.91 eV to phonons, so the emission peaks at 0.82 eV. Of that relaxation, 0.35 eV is the correction for the cell's size, mostly for the ions' polarisation beyond it. The motion and its forces are only those within the cell. By the forces that set off that motion, the phonons' mean energy is 74 meV, and so the Huang–Rhys factor is 12. That makes the band 0.61 eV wide at half its height in the cold, and 0.64 eV at 300 K. The two states' parabolas cross 0.19 eV up, which is the classical barrier to capture without light. Any error in HSE06's gap passes into these energies. Stiff modes rule the phonons' mean energy, so the Huang–Rhys factor is a lower bound. This isn't the light of a transition within Ru's own d or f shells, which wasn't calculated. In our one test, HSE06 put the emission of C in GaN 0.6 eV too low.", "Where Ru has a partly filled d or f shell, its levels are less sure, since its starting structures and spins come from semilocal functionals, and a hybrid too can misplace such a shell. That near the valence-band top, and at so high a charge, (+3/+2) may not lie in the gap at all, given the error of the correction for the cell's size.", "Another form of this crystal is 2 meV per atom lower, so this one may be unstable to a distortion that this supercell can't hold."]}, "run_times": {"this_property": ["Our DFT code, r²SCAN single point (5 atoms, 128 k-points): 5 s on 4 vCPUs (AMD EPYC).", "Our DFT code, HSE06 single point (5 atoms, 128 k-points): 11 s on 16 vCPUs (AMD EPYC).", "Our DFT code, r²SCAN single point with band energies (5 atoms, 250 k-points, bands at 4 k-points): 5 s on 4 vCPUs (AMD EPYC).", "Our DFT code, r²SCAN DFPT Γ-point phonons, permittivity and Born charges with their ground state (5 atoms, 250 k-points, further k-points of its own for the field's response): 31 s on 4 vCPUs (Intel Xeon).", "pydefect, finite-size charge corrections, 49 runs: 2 to 4 s each on 4 vCPUs, summing to 1.9 min.", "Its runs, timed or not, include those on the perfect crystal, and the semilocal search for the defect's structures."]}}